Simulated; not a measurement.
{"formula": "PbMg(CO3)2", "space_group": "R-3", "property": "refractive index and optical absorption", "method": {"name": "r²SCAN with spin–orbit coupling, by independent particles, with the shift that would give HSE06's gap without the coupling, and without excitons, local fields or phonons", "program": "dft", "known_error": "In our tests it missed 15 measured gaps of compounds of Tl, Pb or Bi by 0.4 eV on average, mostly too low, and eight refractive indices were 4% too high."}, "notes": ["Each transition is smeared by 0.1 eV, which limits how well an onset is placed.", "Local fields, which are strong in a molecule or a molecular ion, would lower the index most along its bonds, and can halve the birefringence, though they hardly changed a carbonate's.", "The remaining notes are on the crystal's structure and ground state.", "The gap in r²SCAN is typically 20 to 30% too narrow, by our tests.", "With spin–orbit coupling a gap in r²SCAN is usually too narrow, so it needn't be nearer the real one than the gap without."], "values": {"refractive_index_at_long_wavelengths": 1.84, "electronic_permittivity": 3.39, "refractive_index_at_589_nm": 1.88, "refractive_index_at_589_nm_by_polarisation": {"across c": 1.94, "along c": 1.74}, "birefringence_at_long_wavelengths": 0.189, "birefringence_at_589_nm": 0.202, "abbe_number": 32, "onset_of_direct_absorption_at_1_per_μm_eV": 5.29, "onset_above_band_gap_eV": 0.1, "onset_of_direct_absorption_at_10_per_μm_eV": 5.29, "direct_absorption_at_589_nm_per_μm": 0, "efficiency_of_an_ideal_solar_cell_0.5_μm_thick_by_direct_absorption_percent": 0.0}, "structure": {"cell": {"a": 4.94, "c": 16.513}, "sites": [["Pb", "3a", 0, 0, 0], ["Mg", "3b", 0, 0, 0.5], ["C", "6c", 0, 0, 0.239], ["O", "18f", 0.0471, 0.4448, 0.9071]], "relaxed_in": "r²SCAN", "starting_structure": "a calculated one, made by putting other elements into a structure from the Materials Project or the Crystallography Open Database and relaxing it with the learned potential PET-OMat"}, "ground_state": {"method": "r²SCAN", "program": "dft", "energy_above_hull_meV_per_atom": 0, "magnetic_order": "none"}, "notes_on_the_results": {"notes": ["Every transition is moved up by 0.96 eV, which without the coupling would make the least direct gap 5.95 eV, as in HSE06. The coupling narrows r²SCAN's least direct gap by 0.66 eV, to 4.33 eV, which the shift makes 5.29 eV. It narrows r²SCAN's band gap by 0.59 eV, and the same change turns the 5.78 eV in HSE06 into 5.19 eV.", "Up to 12 eV, the mean ε₂, smoothed by 0.1 eV, has peaks of 3.9 at 5.5 eV, 4.1 at 7.0 eV and 4.9 at 8.8 eV.", "Without the coupling, by the same functional and shift, absorption would reach 1 per μm at 5.95 eV, which is 0.17 eV above its band gap of 5.78 eV; the index at 589 nm would be 1.85; the Abbe number would be 37.9; a film's efficiency would be 0.0%."]}, "run_times": {"this_property": ["r²SCAN single point, 2 runs (10 atoms): 6 s (81 k-points) and 14 s (400 k-points) on 4 vCPUs (Intel Xeon).", "HSE06 single point with band energies (10 atoms, 50 k-points, bands at 6 k-points): 9 s on 16 vCPUs (AMD EPYC).", "r²SCAN+SOC single point with band energies (10 atoms, 81 k-points, with a search for the band edges over many further k-points): 7 s on 16 vCPUs (AMD EPYC).", "r²SCAN+SOC single point with independent-particle optics (10 atoms, 196 k-points, 12,544-point k-mesh for the optics, 124 bands): 6.2 min on 16 vCPUs (AMD EPYC).", "r²SCAN single point with independent-particle optics (10 atoms, 196 k-points, 12,544-point k-mesh for the optics, 62 bands): 86 s on 16 vCPUs (Intel Xeon).", "r²SCAN single point with independent-particle optics (10 atoms, 196 k-points, 62 bands, k·p interpolation between the k-points): 31 s on 4 vCPUs (Intel Xeon).", "Together these used 2.2 vCPU-hours."]}}